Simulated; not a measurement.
{"formula": "Li2ZrO3", "space_group": "C2/c", "property": "relaxed structure and ground state", "method": {"name": "HSEsol", "program": "dft", "in_general": "The crystal is relaxed with density functional theory in a plane-wave PAW code, using HSEsol, a hybrid of PBEsol with a quarter of exact exchange at short range, with spin. DFT starts from a learned potential's guess (PET-MAD or PET-OMat) where that lies near the starting structure, and from the starting structure too where the guess goes far. A few collinear magnetic orders are tried wherever a moment survives, and the relaxation keeps the starting symmetry unless such an order lowers it. All this is at 0 K, for perfectly ordered crystals, without zero-point energy, spin–orbit coupling, a Hubbard U or long-range dispersion forces. Here r²SCAN relaxes each crystal first and searches its magnetic orders. HSEsol then relaxes it again on a coarser k-mesh, and its energy is corrected to the usual mesh by the change that r²SCAN shows between the two. In HSE06, where we tested it, that leaves an error of about 2 meV per atom in an insulator, and up to 20 in a metal. Where both functionals give a crystal no moments and a gap of over 0.15 eV, and r²SCAN shows that the coarser mesh displaces its structure, that is corrected in the same way.", "caveats": ["HSEsol keeps HSE06's screening length, which HSE06's authors chose partly by its agreement with 13 solids' measured band gaps, and this crystal may have been among them."]}, "structure": {"cell": {"a": 5.321, "b": 8.957, "c": 5.354, "beta": 112.06}, "sites": [["Li", "4e", 0, 0.2416, 0.25], ["Li", "4e", 0, 0.9248, 0.25], ["Zr", "4e", 0, 0.5913, 0.25], ["O", "4c", 0.25, 0.25, 0], ["O", "8f", 0.2304, 0.4245, 0.5127]], "relaxed_in": "HSEsol", "starting_structure": "a calculated one from the Materials Project", "before_relaxation": {"space_group": "C2/c", "cell": {"a": 5.349, "b": 9.029, "c": 5.385, "beta": 111.78}, "sites": [["Li", "4e", 0, 0.2403, 0.25], ["Li", "4e", 0, 0.9242, 0.25], ["Zr", "4e", 0, 0.5913, 0.25], ["O", "4c", 0.25, 0.25, 0], ["O", "8f", 0.2321, 0.4241, 0.5117]]}}, "values": {"volume_Å3_per_atom": 9.85, "density_g_per_cm3": 4.3, "formation_energy_eV_per_atom": -2.904, "band_gap_eV": 5.54, "least_direct_gap_eV": 5.55, "magnetic_order": "none"}, "notes_on_the_results": {"notes": ["Relaxed Li₂ZrO₃: space group C2/c, 12 atoms in the primitive cell, 9.85 Å³ per atom, 4.30 g/cm³", "Neighbours: Li1 has 6 O (2 at 2.13 and 4 at 2.21 Å) [LiO₆ octahedron, angles 84 to 95°]. Li2 has 6 O (2 at 2.03, 2 at 2.16 and 2 at 2.36 Å) [LiO₆ octahedron, uneven bonds, angles 86 to 97°]. Zr has 6 O (2 at 2.06, 2 at 2.08 and 2 at 2.10 Å) [ZrO₆ octahedron, angles 83 to 93°]. O1 has 2 Zr at 2.06 Å and 4 Li (2 at 2.16 and 2 at 2.21 Å). O2 has 4 Li at 2.03 to 2.36 Å and 2 Zr at 2.08 and 2.10 Å. The shortest Li–Li distance is 2.84 Å, Li–Zr 2.98 Å and Zr–Zr 3.14 Å.", "Formation energy: −2.904 eV per atom, from bcc Li (space group Im-3m), ω-Zr (space group P6/mmm; HSEsol puts this form 12 meV per atom lower than hcp Zr) and O₂ molecules.", "Magnetism: no moments.", "r²SCAN had relaxed the crystal to 10.11 Å³ per atom.", "Band gap (HSEsol): 5.54 eV, indirect, from Γ to the zone-boundary point k = (0, 1, 0). The least direct gap is 5.55 eV, at the zone-boundary point k = (0, 1, 0). On this structure r²SCAN's gap is 4.56 eV, and its least direct gap is 4.59 eV. Here k is in the reciprocal axes of the conventional cell."]}, "run_times": {"this_calculation": ["r²SCAN single point, 4 runs (12 atoms): from 3 s (3×3×3 k-mesh) to 14 s (288 k-points) on 4 vCPUs (AMD EPYC), summing to 34 s.", "r²SCAN relaxation (12 atoms, 84 k-points, 6 steps): 11 s on 4 vCPUs (AMD EPYC).", "HSEsol relaxation (12 atoms, 3×3×3 k-mesh, 5 steps): 49 s on 16 vCPUs (Intel Xeon).", "r²SCAN single point with band energies (12 atoms, 84 k-points, bands at 151 k-points): 7 s on 16 vCPUs (Intel Xeon).", "r²SCAN single point with band energies (12 atoms, 84 k-points, bands at 10 k-points): 3 s on 4 vCPUs (AMD EPYC).", "HSEsol single point with band energies (12 atoms, 60 k-points, bands at 3 k-points): 31 s on 16 vCPUs (Intel Xeon).", "Together these used 26 vCPU-minutes."]}}